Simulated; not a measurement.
{"formula": "Sc3MnCo2", "space_group": "P4/mmm", "property": "electric field gradients and quadrupole couplings", "method": {"name": "r²SCAN", "program": "dft", "known_error": "In our tests on 74 crystals, none a known magnet or with a U, 83 quadrupole couplings lay typically 10% from the measured ones, but small ones can be far off, and in four salts with nearly degenerate d orbitals Fe's Mössbauer splittings were mostly 1.6 to 3 times too large."}, "notes": ["The gradients are for atoms at rest. Vzz is the tensor's principal value of largest size. A coupling is the size of eQVzz/h, for the isotope's tabulated quadrupole moment Q (Stone, IAEA, INDC(NDS)-0833, 2021). A site's number counts its element's sites in the structure's order.", "The remaining notes are on the crystal's structure and ground state.", "r²SCAN puts the magnetic metals Cr, Fe and Co too low in energy beside many of their compounds, so one that has been made can seem unstable, most of all where that element is among its competing phases.", "r²SCAN can give a metal moments that are too large, or that the real one lacks, and can choose the wrong order."], "caution": "Some of these results are doubtful; see the notes after them.", "values": {"sites": {"Sc1": {"Vzz_1e21_V_per_m2": -0.02}, "Sc2": {"Vzz_1e21_V_per_m2": 0.41, "asymmetry": 0.45, "Vzz_axis": "along c", "isotope": "45Sc", "quadrupole_coupling_size_MHz": 2.17, "highest_NQR_line_MHz": 0.456}, "Mn": {"Vzz_1e21_V_per_m2": 1.91, "asymmetry": 0.0, "isotope": "55Mn", "quadrupole_coupling_size_MHz": 15.2, "highest_NQR_line_MHz": 4.56}, "Co": {"Vzz_1e21_V_per_m2": 0.73, "asymmetry": 0.0, "isotope": "59Co", "quadrupole_coupling_size_MHz": 7.41, "highest_NQR_line_MHz": 1.59}}}, "structure": {"cell": {"a": 3.193, "c": 10.013}, "sites": [["Sc", "1a", 0, 0, 0], ["Sc", "2g", 0, 0, 0.3064], ["Mn", "1d", 0.5, 0.5, 0.5], ["Co", "2h", 0.5, 0.5, 0.1614]], "relaxed_in": "r²SCAN", "starting_structure": "a calculated one from the Alexandria database"}, "ground_state": {"method": "r²SCAN", "program": "dft", "energy_above_hull_meV_per_atom": 11, "magnetic_order": "ferrimagnetic"}, "notes_on_the_results": {"notes": ["At Sc1, a coarser mesh of k-points changes the gradient by 57%.", "At Mn and Co, a coarser mesh of k-points may change the gradient by up to a quarter, or by 0.04 × 10²¹ V/m² where it is small.", "At Sc1 the asymmetry comes out as 0.00, with Vzz along c (towards a neighbouring Sc), and 45Sc's coupling and highest NQR line as 0.091 and 0.02 MHz. Only Vzz is given as a value, and it shows only that the gradient is near zero, since in a metal so small a one may be mostly the k-mesh's noise.", "The gradients are those of the magnetic state, whose order, uneven filling of the orbitals or slight distortion can give a site a gradient or an asymmetry that the structure's symmetry forbids. Where it makes a site's atoms differ, the largest is given. Vzz runs from +1.17 to +1.91 at Mn and from −0.05 to +0.73 at Co. An NQR line leaves out the hyperfine field of that order, which would split it."]}, "run_times": {"this_property": ["r²SCAN single point with electric field gradients, 2 runs (12 atoms, spin-polarised): 2.1 min (512 k-points) and 2.5 min (1,125 k-points) on 4 vCPUs (Intel Xeon)."]}}